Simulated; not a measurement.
{"formula": "MnAlP", "space_group": "Pnma", "property": "band gap", "method": {"name": "HSE06, without phonons or spin–orbit coupling", "program": "dft", "known_error": "In our tests HSE06 closed several narrow gaps, of up to 0.3 eV, and an optical one of 0.75 eV. A zero can also be false where the real crystal has a lower symmetry."}, "notes": ["The run keeps the crystal's symmetry, so it could miss a gap that needs orbitals or charges to order.", "The remaining notes are on the crystal's structure and ground state.", "r²SCAN can give a metal moments that are too large, or that the real one lacks, and can choose the wrong order."], "caution": "The crystal's structure or ground state is in some doubt; see the notes after the results.", "structure": {"cell": {"a": 6.265, "b": 3.34, "c": 7.53}, "sites": [["Mn", "4c", 0.1681, 0.25, 0.0751], ["Al", "4c", -0.0055, 0.25, 0.6543], ["P", "4c", 0.3128, 0.25, 0.3584]], "relaxed_in": "r²SCAN", "starting_structure": "a calculated one from the Alexandria database"}, "values": {"band_gap_eV": 0.0}, "ground_state": {"method": "r²SCAN", "program": "dft", "energy_above_hull_meV_per_atom": 217, "band_gap_eV": 0.0, "magnetic_order": "antiferromagnetic"}, "notes_on_the_results": {"notes": ["The remaining notes are on the crystal's structure and ground state.", "The crystal's relaxation moved far from the starting structure."]}, "run_times": {"this_property": ["HSE06 single point with band energies (12 atoms, 108 k-points, bands at 9 k-points, spin-polarised): 60 s on 16 vCPUs (AMD EPYC).", "HSE06 single point (12 atoms, 108 k-points, spin-polarised): 37 s on 16 vCPUs (AMD EPYC).", "Together these used 26 vCPU-minutes."]}}